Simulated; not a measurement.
{"material": "amorphous Sc₀.₆Hf₀.₄O₁.₇ on 4H-SiC", "family": "amorphous insulators on GaN and silicon carbide", "design": {"channel": "4H-SiC", "host": "Sc", "guest": "Hf", "share": 0.4, "nitrogen": 0}, "what": "one cell of amorphous Sc₀.₆Hf₀.₄O₁.₇", "formula": "Hf16Sc24O68", "method": "Quenched from the melt with the learned potential PET-MAD, which also gave the vibrations, and relaxed with its cell in r²SCAN (our DFT code). The gap with vibrations is from one snapshot, so its difference from the gap at rest is noisy. A gap is at Γ. It passes over one filled level for every 20 anions, and up to as many empty ones that are spread over fewer than ten atoms. The optical permittivity is from r²SCAN in VASP.", "check_against_measurements": {"summary": "Barriers for holes were compared with 18 photoemission values from three groups, mostly of simple oxides on GaN. A change of insulator within one group's values was 0.63 eV off, against 1.03 eV for predicting no change, but among the metal oxides alone it was hardly better than predicting no change. Barriers for electrons failed the same check (1.6 eV off, no better than no change), and oxynitrides, the interface's own dipole and the other properties are unchecked.", "properties": {"barrier for holes": {"bar": "missed, with an error in a change of 0.63 eV, where 0.5 was allowed and predicting no change gives 1.03", "least_change_taken_as_resolved": "0.65 eV"}}, "failed": {"barrier for electrons": "an error in a change of 1.63 eV, against a bar of 0.50 and 1.60 for predicting no change"}}, "known_limit": "Against 12 measured cases on GaN and SiC, ten of this method's conduction edges were within about 0.8 eV, as often high as low. MgO's was about 3 eV too low, and that of an oxide of Al and Ti 1.5 eV too high. So a change in the barrier for electrons between insulators was no better than predicting none.", "caveats": ["By our own rule, a cell is partly crystallised if its cations' strongest Bragg peak is over half a perfect crystal's. Glassy ones have 0.15 to 0.4 of it, and some lie between.", "The hybrid's gaps of these glasses can miss those of real films by about 2 eV either way. Silica's is 9.9 eV against a measured 8.9 (Afanas'ev and Stesmans, 2000), and MgO's barriers on GaN are 2.3 eV for holes and 0.1 for electrons, against a measured 1.2 and 2.8 (Supardan and colleagues, 2019)."], "quench_ps": 14.1, "partly_crystallised": false, "density_g_cm3": 5.74, "optical_permittivity_zz": 3.934, "gap_ev": {"r2scan": 4.462, "hse06": 5.686, "dielectric_dependent_pbe0": 6.495, "dielectric_dependent_pbe0_with_vibrations": 6.056}, "cations": {"Hf": {"anions_around": 6.25, "median_bond_angstrom": 2.097}, "Sc": {"anions_around": 5.75, "median_bond_angstrom": 2.098}}, "largest_force_left_ev_angstrom": 0.057, "structure_from_learned_potential": {"lattice_angstrom": [[11.369, 0.0, 0.0], [0.0, 11.369, 0.0], [0.0, 0.0, 11.369]], "sites_fractional": [["Sc", 0.2365, 0.4962, 0.0736], ["O", 0.7295, 0.5602, 0.2725], ["O", 0.0047, 0.4576, 0.7772], ["Sc", 0.7305, 0.948, 0.0587], ["Hf", 0.2547, 0.995, 0.05], ["Sc", 0.3307, 0.6477, 0.7048], ["O", 0.3957, 0.332, 0.7532], ["Sc", 0.0205, 0.0672, 0.188], ["Hf", 0.7139, 0.4404, 0.1372], ["O", 0.8692, 0.7247, 0.3854], ["Hf", 0.6991, 0.3227, 0.5421], ["O", 0.2365, 0.9875, 0.6718], ["O", 0.8741, 0.0416, 0.0829], ["Hf", 0.9821, 0.7254, 0.0923], ["Hf", 0.1315, 0.1288, 0.6643], ["Hf", 0.5889, 0.5649, 0.4127], ["Sc", 0.6764, 0.7089, 0.1776], ["O", 0.1883, 0.7013, 0.7847], ["Sc", 0.1786, 0.2477, 0.9656], ["O", 0.4875, 0.5507, 0.7989], ["O", 0.119, 0.6191, 0.0196], ["O", 0.5623, 0.8071, 0.0822], ["O", 0.5372, 0.2733, 0.916], ["Sc", 0.9507, 0.0115, 0.9253], ["O", 0.4347, 0.1943, 0.5829], ["O", 0.2466, 0.4275, 0.8916], ["Hf", 0.3714, 0.3676, 0.5722], ["O", 0.5946, 0.6797, 0.561], ["O", 0.2597, 0.507, 0.6118], ["O", 0.6013, 0.3083, 0.1521], ["O", 0.7909, 0.9067, 0.5024], ["O", 0.9004, 0.0583, 0.3241], ["O", 0.5673, 0.7308, 0.3294], ["O", 0.7596, 0.171, 0.4486], ["Sc", 0.5213, 0.928, 0.2293], ["O", 0.3717, 0.5997, 0.0028], ["O", 0.6251, 0.0797, 0.1326], ["O", 0.5799, 0.2917, 0.3937], ["O", 0.5668, 0.0452, 0.3763], ["Hf", 0.4255, 0.4192, 0.9055], ["O", 0.3395, 0.3419, 0.405], ["O", 0.7886, 0.931, 0.889], ["O", 0.321, 0.152, 0.9812], ["Sc", 0.1938, 0.5271, 0.4042], ["Sc", 0.1642, 0.3985, 0.7355], ["O", 0.807, 0.6391, 0.6928], ["O", 0.0257, 0.0285, 0.7683], ["Sc", 0.4698, 0.7961, 0.4854], ["O", 0.9692, 0.5903, 0.5317], ["Hf", 0.6357, 0.5762, 0.6977], ["O", 0.9471, 0.809, 0.711], ["O", 0.2779, 0.5036, 0.2434], ["Hf", 0.9375, 0.2112, 0.4179], ["O", 0.9032, 0.6346, 0.9415], ["O", 0.2376, 0.8141, 0.1106], ["Sc", 0.5306, 0.6893, 0.9487], ["O", 0.1948, 0.687, 0.3467], ["O", 0.0395, 0.4455, 0.3568], ["O", 0.1879, 0.0162, 0.2185], ["O", 0.4116, 0.7699, 0.8336], ["O", 0.7232, 0.4201, 0.7025], ["O", 0.4209, 0.9998, 0.1032], ["Hf", 0.5156, 0.1939, 0.7517], ["O", 0.0953, 0.0953, 0.0187], ["O", 0.4768, 0.0433, 0.815], ["O", 0.6372, 0.5726, 0.0495], ["O", 0.0349, 0.1197, 0.5229], ["O", 0.5397, 0.4463, 0.5645], ["Sc", 0.2528, 0.734, 0.9485], ["Sc", 0.8899, 0.4792, 0.6484], ["Sc", 0.9809, 0.3754, 0.1948], ["Sc", 0.6813, 0.1936, 0.2787], ["O", 0.5105, 0.5214, 0.2572], ["O", 0.3778, 0.8502, 0.3246], ["Hf", 0.4797, 0.1746, 0.0719], ["Sc", 0.9866, 0.4875, 0.9497], ["O", 0.3451, 0.7842, 0.6065], ["Hf", 0.8335, 0.7617, 0.8459], ["O", 0.8171, 0.3344, 0.2746], ["Hf", 0.8504, 0.8924, 0.3321], ["O", 0.707, 0.8913, 0.2409], ["O", 0.1164, 0.2409, 0.8077], ["O", 0.3743, 0.3623, 0.0706], ["Hf", 0.8914, 0.5503, 0.3704], ["Sc", 0.8748, 0.7433, 0.5687], ["O", 0.7478, 0.4998, 0.4818], ["Sc", 0.4432, 0.1723, 0.4058], ["O", 0.416, 0.1945, 0.2346], ["O", 0.8608, 0.4033, 0.0483], ["O", 0.0044, 0.8561, 0.2271], ["O", 0.4048, 0.6124, 0.439], ["O", 0.2452, 0.9108, 0.8915], ["O", 0.6594, 0.1784, 0.652], ["O", 0.0125, 0.8448, 0.9402], ["Sc", 0.3831, 0.66, 0.2774], ["O", 0.9504, 0.5817, 0.1941], ["O", 0.8125, 0.7806, 0.079], ["O", 0.8839, 0.3316, 0.5451], ["Sc", 0.6635, 0.0281, 0.5328], ["Sc", 0.1945, 0.8492, 0.2761], ["Hf", 0.3903, 0.916, 0.7306], ["O", 0.6612, 0.7068, 0.8323], ["O", 0.0345, 0.2255, 0.2641], ["O", 0.5204, 0.9335, 0.5971], ["Sc", 0.1065, 0.8671, 0.7716], ["O", 0.2059, 0.2841, 0.6061], ["O", 0.0978, 0.3783, 0.0608], ["Sc", 0.4181, 0.3776, 0.2457]]}, "structure_after_r2scan": {"lattice_angstrom": [[11.165, -0.303, -0.245], [-0.303, 11.666, -0.011], [-0.245, -0.011, 11.17]], "sites_fractional": [["Sc", 0.2327, 0.5119, 0.0498], ["O", 0.7334, 0.5533, 0.2518], ["O", 0.0053, 0.4614, 0.7846], ["Sc", 0.7402, 0.9388, 0.073], ["Hf", 0.2532, 0.9993, 0.0511], ["Sc", 0.3141, 0.6305, 0.7214], ["O", 0.3931, 0.3287, 0.7472], ["Sc", 0.0345, 0.0722, 0.208], ["Hf", 0.6853, 0.4344, 0.1233], ["O", 0.8356, 0.73, 0.3747], ["Hf", 0.7083, 0.3185, 0.5479], ["O", 0.2325, 0.9739, 0.6597], ["O", 0.8881, 0.0425, 0.0859], ["Hf", 0.0001, 0.7345, 0.0935], ["Hf", 0.1426, 0.1245, 0.6647], ["Hf", 0.5813, 0.5359, 0.3985], ["Sc", 0.7073, 0.7232, 0.2156], ["O", 0.1782, 0.7191, 0.776], ["Sc", 0.1833, 0.2462, 0.9846], ["O", 0.4782, 0.5529, 0.7858], ["O", 0.109, 0.623, 0.9996], ["O", 0.6179, 0.7823, 0.0697], ["O", 0.5342, 0.261, 0.9126], ["Sc", 0.9499, 0.0108, 0.9262], ["O", 0.4121, 0.1899, 0.5757], ["O", 0.2704, 0.4909, 0.8623], ["Hf", 0.3579, 0.3643, 0.5665], ["O", 0.6235, 0.6723, 0.5479], ["O", 0.2515, 0.503, 0.6003], ["O", 0.6278, 0.2765, 0.1405], ["O", 0.7867, 0.9125, 0.5092], ["O", 0.876, 0.0826, 0.314], ["O", 0.5606, 0.6964, 0.3165], ["O", 0.7708, 0.1701, 0.471], ["Sc", 0.5256, 0.9411, 0.2422], ["O", 0.3634, 0.652, 0.0598], ["O", 0.6353, 0.0638, 0.1369], ["O", 0.5959, 0.2877, 0.3979], ["O", 0.5662, 0.0546, 0.3804], ["Hf", 0.4417, 0.4149, 0.899], ["O", 0.339, 0.3276, 0.3948], ["O", 0.7841, 0.9217, 0.8985], ["O", 0.325, 0.1477, 0.9852], ["Sc", 0.2054, 0.541, 0.4005], ["Sc", 0.1601, 0.3971, 0.7386], ["O", 0.8091, 0.6305, 0.7049], ["O", 0.0318, 0.0363, 0.77], ["Sc", 0.4823, 0.7742, 0.4869], ["O", 0.9573, 0.6138, 0.5284], ["Hf", 0.6325, 0.5673, 0.6937], ["O", 0.9255, 0.8184, 0.6976], ["O", 0.2637, 0.5009, 0.2297], ["Hf", 0.9457, 0.225, 0.4269], ["O", 0.8796, 0.6505, 0.9667], ["O", 0.1751, 0.8254, 0.1122], ["Sc", 0.5305, 0.6835, 0.9471], ["O", 0.2084, 0.6938, 0.3329], ["O", 0.0386, 0.454, 0.364], ["O", 0.216, 0.0252, 0.2274], ["O", 0.4044, 0.7655, 0.8457], ["O", 0.7257, 0.421, 0.705], ["O", 0.4267, 0.9822, 0.0952], ["Hf", 0.5005, 0.1859, 0.7446], ["O", 0.0994, 0.0964, 0.0298], ["O", 0.4679, 0.0345, 0.8053], ["O", 0.5817, 0.5054, 0.9951], ["O", 0.0351, 0.1141, 0.5236], ["O", 0.5354, 0.444, 0.5616], ["Sc", 0.2453, 0.7494, 0.9489], ["Sc", 0.8946, 0.4913, 0.6462], ["Sc", 0.9859, 0.3759, 0.1997], ["Sc", 0.7071, 0.1839, 0.2828], ["O", 0.5226, 0.4684, 0.238], ["O", 0.3945, 0.8422, 0.3261], ["Hf", 0.4979, 0.157, 0.0648], ["Sc", 0.9662, 0.5003, 0.9531], ["O", 0.3606, 0.7541, 0.6068], ["Hf", 0.8306, 0.7647, 0.8413], ["O", 0.835, 0.3212, 0.2893], ["Hf", 0.8592, 0.9104, 0.3466], ["O", 0.6953, 0.8949, 0.2653], ["O", 0.1449, 0.2424, 0.8152], ["O", 0.3411, 0.3682, 0.0427], ["Hf", 0.8943, 0.5598, 0.3653], ["Sc", 0.8293, 0.7392, 0.5608], ["O", 0.7506, 0.49, 0.4725], ["Sc", 0.4488, 0.1825, 0.3968], ["O", 0.4213, 0.1983, 0.2163], ["O", 0.8491, 0.4178, 0.061], ["O", 0.0331, 0.9081, 0.3121], ["O", 0.4012, 0.5827, 0.4176], ["O", 0.2421, 0.9135, 0.8917], ["O", 0.6482, 0.1782, 0.6562], ["O", 0.0027, 0.8455, 0.9272], ["Sc", 0.3772, 0.6635, 0.2531], ["O", 0.9701, 0.6037, 0.2037], ["O", 0.8589, 0.8185, 0.1511], ["O", 0.8972, 0.3381, 0.557], ["Sc", 0.6639, 0.0303, 0.5402], ["Sc", 0.2029, 0.8648, 0.2958], ["Hf", 0.3851, 0.8986, 0.723], ["O", 0.6541, 0.7054, 0.8235], ["O", 0.0525, 0.2335, 0.2708], ["O", 0.5216, 0.9201, 0.5937], ["Sc", 0.0938, 0.8697, 0.7602], ["O", 0.19, 0.2881, 0.6003], ["O", 0.0886, 0.3883, 0.044], ["Sc", 0.379, 0.3685, 0.2273]]}, "run_times": ["r²SCAN and HSE06 on the channel's crystal in our DFT code (8 atoms): 8 s on 16 vCPUs (Intel Xeon).", "melt, quench and vibrations of the glass with PET-MAD, 6 runs (108 atoms): 1,511 to 1,806 s each on 4 vCPUs (AMD EPYC).", "r²SCAN relaxation of the glass in our DFT code, 6 runs (108 atoms): 99 to 429 s each on 16 vCPUs (AMD EPYC).", "levels of the glass in our DFT code, once with HSE06 and twice with dielectric-dependent PBE0, 6 runs (108 atoms): 391 to 631 s each on 16 vCPUs (AMD EPYC).", "melt and quench of the insulator on the channel with PET-MAD, 10 runs (280 atoms): 1,026 to 1,794 s each on 16 vCPUs (AMD EPYC, Intel Xeon).", "r²SCAN relaxation of the stack in our DFT code, 10 runs (376 atoms): 230 to 771 s each on 16 vCPUs (AMD EPYC, Intel Xeon)."]}